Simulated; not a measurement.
{"subject": "Diffusion of Ag along the Σ5 (310)[001] symmetric tilt boundary of Ir (fcc)", "series": ["Solutes and the host's own atoms diffusing along the Σ5 (310)[001] symmetric tilt boundary of Ir (fcc), in which the moving element changes", "Diffusion of Ag along grain boundaries of Ir (fcc), in which the boundary changes", "Diffusion of Ag along the Σ5 (310)[001] symmetric tilt boundary of metals, in which the host changes"], "method": "Plane-wave PAW r²SCAN, at a cutoff of 570 eV, with no spin–orbit coupling, zero-point energy, tunnelling or entropy. The periodic cell has 176 sites and one defect, 9.8 Å from its images. Its size is fixed, as are the atoms at its second boundary, 13.8 Å away. The perfect crystal's cell has 108 sites, and meshes that are about as dense. A learned potential proposed the defect's forms and the hops between them, some of several atoms at once, within about 4.5 Å of the boundary. An optimiser of ours then relaxed on r²SCAN's forces the forms that might be lowest, and the forms and saddles of the lowest routes, aiming at 0.03 eV/Å, on 4 k-points and with a Gaussian smearing of 0.25 eV. Those runs had no spin. It passed by those of the host's hops that the potential, corrected by the case's DFT results, put about 0.3 eV or more under their route's top. Hops in which atoms pass from site to site in a ring round the cell were left out. Each relaxed hop was traced from end to end, in steps that move no atom by more than about 1 Å, so a short one may have no points but its ends and its top. No frequencies were calculated. Each energy is a single point on 23 k-points, with a search for lower electronic states, extrapolated from a smearing of 0.15 eV. There the program solves a few k-points and interpolates to the rest, and the search's trials take a coarser mesh. The other methods are such single points on r²SCAN's deciding structures, on 23 k-points, scaled to their own volume of Ir: PBEsol (330 eV, lengths × 0.9959) and RPBE (330 eV, lengths × 1.011). Lengths, charges and moments are r²SCAN's. A route is a chain of hops that carries Ag on without end, at least partly along the named direction, and its migration barrier is its highest point over that defect's lowest form. A guest and its vacancy or extra atom travel together, within about half the cell's width, so routes on which they part are left out. Each activation energy counts from the lowest state in its own cell, so where the boundary binds the mover it can have a higher one than the crystal and still carry more. An activation energy adds the cost of forming that defect from the lowest state of Ag in the same cell, with the host's atoms taken from or given to the perfect crystal.", "known_errors": "In random cases without a gap, a second search, twice as hard and on another potential, changed the easiest direction's value by 0.03 eV on average (2% of the mean value), and by over 0.1 eV in 4 of 32, and the other direction's by 0.02 eV on average (1% of the mean value), and by over 0.1 eV in 3 of 32. In tests, mostly of metals' grain boundaries, a new search in a cell of about twice the area changed the easiest direction's value by 0.15 eV on average (8% of the mean value), and by over 0.1 eV in 7 of 12, and the other direction's by 0.13 eV on average (6% of the mean value), and by over 0.1 eV in 3 of 11. One ordered boundary or interface at 0 K isn't a real one, which is more disordered and has many routes.", "lab_check": "This sort missed its lab check, of activation energies in metals. Differences between guests in one metal were off by 0.41 eV, or 148% of their measured size. Differences between metals' self-diffusion were off by 0.50 eV, or 54% of their measured size. Most guests' measurements are of the triple product, which includes segregation, and were compared with the route's top over the guest in the perfect crystal. The median of three of our higher-energy boundaries stood for a polycrystal. Each was taken in its easiest direction, though a real polycrystal needs the harder ones too.", "clean_boundary": {"method": "r²SCAN", "crystal": "fcc", "sigma": 5, "disorientation_deg": 36.87, "energy_J_m2": 1.66, "excess_volume_A": 0.41, "work_of_separation_J_m2": 5.01, "roomiest_hole_radius_A": 2.13, "roomiest_hole_radius_in_the_bulk_A": 1.92, "repeat_in_coincidence_cells": 1, "found_by": "A search of 1,660 trials on interatomic potentials, ranked by the learned PET-MAD, varied the grains' slide, the boundary's number of atoms and its repeat, at the crystal's composition. r²SCAN relaxed the lowest candidates, and this is the lowest of those that ended soundly, or the simplest that ties with it."}, "doubts": ["Some of these results are doubtful; see the notes after them."], "in_the_perfect_crystal": [{"defect": "Ag on a site", "searched": {"PET-MAD": {"starts": 5, "forms": 1}, "r²SCAN": {"forms": 1}}, "forms": [{"form": "A", "Ag": {"neighbours_A": {"Ir": [2.76, 2.76, 2.76, 2.76, 2.76, 2.76, 2.76, 2.76, 2.76, 2.76, 2.76, 2.76]}, "next_atom_beyond_those_A": 3.83, "Voronoi_volume_A3": 14.8, "from_the_nearest_Ir_site_A": 0.0, "Bader_charge_e": 0.2}, "over_the_lowest_form_eV": {"r²SCAN": 0.0}}], "lowest_form_over_the_lowest_state_of_Ag_here_eV": {"r²SCAN": 0.0, "PBEsol": 0.0, "RPBE": 0.0}}, {"defect": "Ag in place of Ir, with one Ir vacancy", "searched": {"PET-MAD": {"starts": 20, "forms": 4, "paths": 9}, "r²SCAN": {"forms": 3, "paths": 2, "further_tops_looked_at": 1}}, "forms": [{"form": "A", "Ag": {"neighbours_A": {"Ir": [2.71, 2.71, 2.71, 2.71, 2.75, 2.75, 2.81, 2.81, 2.81, 2.81, 2.88]}, "next_atom_beyond_those_A": 3.7, "Voronoi_volume_A3": 16.3, "from_the_nearest_Ir_site_A": 0.14, "Bader_charge_e": 0.2}, "emptiest_Ir_site_before_it_was_emptied": {"neighbours_A": {"Ir": [2.72, 2.72, 2.72, 2.72, 2.72, 2.72, 2.72, 2.72, 2.72, 2.72, 2.72, 2.72]}, "next_atom_beyond_those_A": 3.84, "Voronoi_volume_A3": 14.2}, "nearest_atom_to_that_site_now_A": 2.57, "Ag_to_that_A": 2.57, "over_the_lowest_form_eV": {"r²SCAN": 0.0}}, {"form": "B", "Ag": {"neighbours_A": {"Ir": [2.75, 2.75, 2.75, 2.76, 2.76, 2.76, 2.76, 2.77, 2.77, 2.77, 2.77, 2.77]}, "next_atom_beyond_those_A": 3.82, "Voronoi_volume_A3": 14.9, "from_the_nearest_Ir_site_A": 0.01, "Bader_charge_e": 0.2}, "emptiest_Ir_site_before_it_was_emptied": {"neighbours_A": {"Ir": [2.72, 2.72, 2.72, 2.72, 2.72, 2.72, 2.72, 2.72, 2.72, 2.72, 2.72, 2.72]}, "next_atom_beyond_those_A": 3.84, "Voronoi_volume_A3": 14.2}, "nearest_atom_to_that_site_now_A": 2.64, "Ag_to_that_A": 4.7, "over_the_lowest_form_eV": {"r²SCAN": 0.16}}], "lowest_form_over_the_lowest_state_of_Ag_here_eV": {"r²SCAN": 1.46, "PBEsol": 1.69, "RPBE": 1.36}, "main_hops": [{"hop": 1, "between_forms": ["A", "A"], "atoms_that_move_A": [["Ag", 2.43]], "Ag_at_the_top": {"neighbours_A": {"Ir": [2.52, 2.52, 2.52, 2.52, 3.0, 3.0, 3.0, 3.0]}, "next_atom_beyond_those_A": 3.57, "Voronoi_volume_A3": 18.4, "Bader_charge_e": 0.22}, "top_over_its_two_ends_eV": {"r²SCAN": [1.09, 1.09]}, "top_over_the_lowest_form_eV": {"r²SCAN": 1.09}}, {"hop": 2, "between_forms": ["A", "B"], "atoms_that_move_A": [["Ir", 2.6]], "Ir_at_the_top": {"neighbours_A": {"Ir": [2.47, 2.49, 2.49, 2.5, 2.87, 2.93, 2.94, 2.94]}, "next_atom_beyond_those_A": 3.47, "Voronoi_volume_A3": 17.7, "Bader_charge_e": 0.08}, "top_over_its_two_ends_eV": {"r²SCAN": [2.58, 2.42]}, "top_over_the_lowest_form_eV": {"r²SCAN": 2.58}}], "lowest_route_in_any_direction": {"hops_in_a_repeat": 7, "repeat_A": 2.72, "highest_hop": 2, "migration_barrier_eV": {"r²SCAN": 2.58, "PBEsol": 2.72, "RPBE": 2.42}}}, {"defect": "Ag as an interstitial, or on a site beside an interstitial Ir atom", "not_calculated": "The learned potential put this defect's forms, and any routes that it found, over 1 eV above another's."}], "at_the_boundary": [{"defect": "Ag on a site", "searched": {"PET-MAD": {"starts": 23, "forms": 7}, "r²SCAN": {"forms": 1}}, "forms": [{"form": "A", "Ag": {"height_A": 0.83, "neighbours_A": {"Ir": [2.75, 2.75, 2.79, 2.79, 2.85, 2.86, 2.9, 2.91, 2.91, 2.98, 3.19]}, "next_atom_beyond_those_A": 3.45, "Voronoi_volume_A3": 17.7, "from_the_nearest_Ir_site_A": 0.26, "Bader_charge_e": 0.26}, "over_the_lowest_form_eV": {"r²SCAN": 0.0}}], "lowest_form_over_the_lowest_state_of_Ag_here_eV": {"r²SCAN": 0.0, "PBEsol": 0.0, "RPBE": 0.0}}, {"defect": "Ag in place of Ir, with one Ir vacancy", "searched": {"PET-MAD": {"starts": 169, "forms": 190, "paths": 887}, "r²SCAN": {"forms": 14, "paths": 10, "further_tops_looked_at": 13}}, "forms": [{"form": "A", "Ag": {"height_A": 0.82, "neighbours_A": {"Ir": [2.75, 2.75, 2.79, 2.82, 2.87, 2.91, 2.91, 2.91, 2.91, 3.01, 3.17, 3.4, 3.42]}, "next_atom_beyond_those_A": 3.49, "Voronoi_volume_A3": 17.8, "from_the_nearest_Ir_site_A": 0.27, "Bader_charge_e": 0.26}, "emptiest_Ir_site_before_it_was_emptied": {"height_A": 4.19, "neighbours_A": {"Ir": [2.68, 2.7, 2.7, 2.7, 2.7, 2.7, 2.71, 2.72, 2.72, 2.73, 2.75, 2.75]}, "next_atom_beyond_those_A": 3.76, "Voronoi_volume_A3": 14.1}, "nearest_atom_to_that_site_now_A": 2.57, "Ag_to_that_A": 4.96, "over_the_lowest_form_eV": {"r²SCAN": 0.0}}, {"form": "B", "Ag": {"height_A": 0.84, "neighbours_A": {"Ir": [2.75, 2.75, 2.78, 2.79, 2.84, 2.86, 2.9, 2.92, 2.93, 2.98, 3.19, 3.44]}, "next_atom_beyond_those_A": 3.44, "Voronoi_volume_A3": 17.7, "from_the_nearest_Ir_site_A": 0.25, "Bader_charge_e": 0.26}, "emptiest_Ir_site_before_it_was_emptied": {"height_A": 4.19, "neighbours_A": {"Ir": [2.68, 2.7, 2.7, 2.7, 2.7, 2.7, 2.71, 2.72, 2.72, 2.73, 2.75, 2.75]}, "next_atom_beyond_those_A": 3.76, "Voronoi_volume_A3": 14.1}, "nearest_atom_to_that_site_now_A": 2.58, "Ag_to_that_A": 4.89, "over_the_lowest_form_eV": {"r²SCAN": 0.06}}, {"form": "C", "Ag": {"height_A": 0.62, "neighbours_A": {"Ir": [2.7, 2.74, 2.79, 2.88, 2.9, 2.98, 3.01, 3.06, 3.13, 3.16, 3.24, 3.28, 3.31]}, "next_atom_beyond_those_A": 3.64, "Voronoi_volume_A3": 19.3, "from_the_nearest_Ir_site_A": 0.62, "Bader_charge_e": 0.26}, "emptiest_Ir_site_before_it_was_emptied": {"height_A": 0.59, "neighbours_A": {"Ir": [2.5, 2.63, 2.63, 2.64, 2.66, 2.77, 2.77, 2.78, 2.78]}, "next_atom_beyond_those_A": 3.26, "Voronoi_volume_A3": 15.4}, "nearest_atom_to_that_site_now_A": 2.33, "Ag_to_that_A": 2.33, "over_the_lowest_form_eV": {"r²SCAN": 0.51}}, {"form": "D", "Ag": {"height_A": 0.58, "neighbours_A": {"Ir": [2.55, 2.68, 2.72, 2.74, 2.75, 2.79, 2.85, 2.91, 3.24, 3.29]}, "next_atom_beyond_those_A": 3.72, "Voronoi_volume_A3": 18.6, "from_the_nearest_Ir_site_A": 0.11, "Bader_charge_e": 0.14}, "emptiest_Ir_site_before_it_was_emptied": {"height_A": 1.09, "neighbours_A": {"Ir": [2.72, 2.72, 2.72, 2.74, 2.74, 2.74, 2.77, 2.77, 2.78, 2.78]}, "next_atom_beyond_those_A": 3.46, "Voronoi_volume_A3": 16.6}, "nearest_atom_to_that_site_now_A": 2.68, "Ag_to_that_A": 2.68, "over_the_lowest_form_eV": {"r²SCAN": 0.78}}, {"form": "E", "Ag": {"height_A": 0.54, "neighbours_A": {"Ir": [2.54, 2.69, 2.69, 2.71, 2.77, 2.81, 2.84, 2.85, 2.86, 3.22, 3.25]}, "next_atom_beyond_those_A": 3.76, "Voronoi_volume_A3": 16.4, "from_the_nearest_Ir_site_A": 0.06, "Bader_charge_e": 0.12}, "emptiest_Ir_site_before_it_was_emptied": {"height_A": 1.81, "neighbours_A": {"Ir": [2.5, 2.64, 2.65, 2.65, 2.67, 2.68, 2.71, 2.71, 2.74, 2.74]}, "next_atom_beyond_those_A": 3.69, "Voronoi_volume_A3": 14.9}, "nearest_atom_to_that_site_now_A": 2.3, "Ag_to_that_A": 4.58, "over_the_lowest_form_eV": {"r²SCAN": 1.08}}, {"form": "F", "Ag": {"height_A": 0.58, "neighbours_A": {"Ir": [2.55, 2.67, 2.71, 2.74, 2.74, 2.77, 2.84, 2.92, 3.13, 3.26, 3.28]}, "next_atom_beyond_those_A": 3.72, "Voronoi_volume_A3": 16.9, "from_the_nearest_Ir_site_A": 0.13, "Bader_charge_e": 0.12}, "emptiest_Ir_site_before_it_was_emptied": {"height_A": 0.59, "neighbours_A": {"Ir": [2.5, 2.63, 2.63, 2.64, 2.66, 2.77, 2.77, 2.78, 2.78]}, "next_atom_beyond_those_A": 3.26, "Voronoi_volume_A3": 15.4}, "nearest_atom_to_that_site_now_A": 1.89, "Ag_to_that_A": 4.93, "host_atoms_well_off_their_sites": 1, "over_the_lowest_form_eV": {"r²SCAN": 1.66}}, {"form": "G", "Ag": {"height_A": 0.54, "neighbours_A": {"Ir": [2.56, 2.69, 2.7, 2.72, 2.77, 2.8, 2.84, 2.87, 2.9]}, "next_atom_beyond_those_A": 3.23, "Voronoi_volume_A3": 16.6, "from_the_nearest_Ir_site_A": 0.05, "Bader_charge_e": 0.14}, "emptiest_Ir_site_before_it_was_emptied": {"height_A": 2.32, "neighbours_A": {"Ir": [2.63, 2.63, 2.7, 2.7, 2.71, 2.71, 2.72, 2.72, 2.72, 2.75, 2.75]}, "next_atom_beyond_those_A": 3.46, "Voronoi_volume_A3": 14.8}, "nearest_atom_to_that_site_now_A": 1.59, "Ag_to_that_A": 4.28, "host_atoms_well_off_their_sites": 1, "over_the_lowest_form_eV": {"r²SCAN": 1.95}}], "lowest_form_over_the_lowest_state_of_Ag_here_eV": {"r²SCAN": 1.21, "PBEsol": 1.5, "RPBE": 1.18}, "main_hops": [{"hop": 1, "between_forms": ["C", "D"], "atoms_that_move_A": [["Ag", 2.23]], "Ag_at_the_top": {"height_A": 0.57, "neighbours_A": {"Ir": [2.55, 2.58, 2.63, 2.77, 2.81, 2.96, 3.18]}, "next_atom_beyond_those_A": 3.28, "Voronoi_volume_A3": 20.1, "Bader_charge_e": 0.19}, "top_over_its_two_ends_eV": {"r²SCAN": [0.45, 0.18]}, "top_over_the_lowest_form_eV": {"r²SCAN": 0.96}}, {"hop": 2, "between_forms": ["F", "D"], "atoms_that_move_A": [["Ir", 1.91]], "Ir_at_the_top": {"height_A": 0.14, "neighbours_A": {"Ir": [2.43, 2.53, 2.57, 2.69, 2.84, 2.9]}, "next_atom_beyond_those_A": 3.18, "Voronoi_volume_A3": 19.4, "Bader_charge_e": 0.03}, "top_over_its_two_ends_eV": {"r²SCAN": [0.44, 1.32]}, "top_over_the_lowest_form_eV": {"r²SCAN": 2.1}}, {"hop": 3, "between_forms": ["one that isn't listed", "one that isn't listed"], "atoms_that_move_A": [["Ir", 2.4], ["Ir", 1.12]], "Ir_at_the_top": {"height_A": 0.85, "neighbours_A": {"Ir": [2.51, 2.56, 2.58, 2.7, 2.75, 2.75, 2.76, 2.95]}, "next_atom_beyond_those_A": 3.33, "Voronoi_volume_A3": 17.0, "Bader_charge_e": 0.04}, "top_over_the_lowest_form_eV": {"r²SCAN": 2.1}}, {"hop": 4, "between_forms": ["one that isn't listed", "E"], "atoms_that_move_A": [["Ir", 2.66]], "Ir_at_the_top": {"height_A": 1.18, "neighbours_A": {"Ir": [2.4, 2.5, 2.63, 2.7, 2.76, 2.89], "Ag": [2.84]}, "next_atom_beyond_those_A": 3.19, "Voronoi_volume_A3": 18.5, "Bader_charge_e": 0.02}, "top_over_the_lowest_form_eV": {"r²SCAN": 2.2}}, {"hop": 5, "between_forms": ["E", "G"], "atoms_that_move_A": [["Ir", 1.57]], "Ir_at_the_top": {"height_A": 1.74, "neighbours_A": {"Ir": [2.45, 2.55, 2.57, 2.69, 2.76, 2.77, 2.84]}, "next_atom_beyond_those_A": 3.14, "Voronoi_volume_A3": 17.4, "Bader_charge_e": 0.06}, "top_over_its_two_ends_eV": {"r²SCAN": [1.12, 0.26]}, "top_over_the_lowest_form_eV": {"r²SCAN": 2.2}}], "lowest_route_along_[001]": {"hops_in_a_repeat": 12, "repeat_A": {"[001]": 3.85, "[1-30]": 0.0}, "highest_hop": 3, "migration_barrier_eV": {"r²SCAN": 2.1, "PBEsol": 2.06, "RPBE": 1.87}}, "lowest_route_along_[1-30]": {"hops_in_a_repeat": 20, "repeat_A": {"[001]": 0.0, "[1-30]": 6.08}, "highest_hop": 5, "migration_barrier_eV": {"r²SCAN": 2.2, "PBEsol": 2.1, "RPBE": 1.98}}}, {"defect": "Ag as an interstitial, or on a site beside an interstitial Ir atom", "searched": {"PET-MAD": {"starts": 142, "forms": 97, "paths": 1352}, "r²SCAN": {"forms": 16, "paths": 9, "further_tops_looked_at": 16}}, "forms": [{"form": "A", "Ag": {"height_A": 2.6, "neighbours_A": {"Ir": [2.79, 2.79, 2.79, 2.83, 2.83, 2.87, 2.87, 2.96, 2.99, 3.0, 3.05, 3.28, 3.28]}, "next_atom_beyond_those_A": 3.77, "Voronoi_volume_A3": 17.7, "from_the_nearest_Ir_site_A": 0.36, "Bader_charge_e": 0.28}, "Ir_atom_farthest_off_a_site": {"height_A": 1.15, "neighbours_A": {"Ir": [2.46, 2.54, 2.6, 2.61, 2.64, 2.73, 2.75, 2.8, 3.11], "Ag": [2.87]}, "next_atom_beyond_those_A": 3.41, "Voronoi_volume_A3": 15.2, "from_the_nearest_Ir_site_A": 1.55}, "Ag_to_that_A": 2.87, "host_atoms_well_off_their_sites": 4, "over_the_lowest_form_eV": {"r²SCAN": 0.0}}, {"form": "B", "Ag": {"height_A": 0.78, "neighbours_A": {"Ir": [2.75, 2.78, 2.78, 2.87, 2.87, 2.89, 2.91, 2.93, 3.0, 3.1, 3.19, 3.3, 3.37, 3.43]}, "next_atom_beyond_those_A": 3.72, "Voronoi_volume_A3": 18.1, "from_the_nearest_Ir_site_A": 0.35, "Bader_charge_e": 0.28}, "Ir_atom_farthest_off_a_site": {"height_A": 1.24, "neighbours_A": {"Ir": [2.49, 2.53, 2.54, 2.55, 2.64, 2.67, 2.73, 2.85, 2.89, 3.2]}, "next_atom_beyond_those_A": 3.56, "Voronoi_volume_A3": 15.1, "from_the_nearest_Ir_site_A": 1.48}, "Ag_to_that_A": 4.52, "host_atoms_well_off_their_sites": 4, "over_the_lowest_form_eV": {"r²SCAN": 0.06}}, {"form": "C", "Ag": {"height_A": 1.23, "neighbours_A": {"Ir": [2.53, 2.57, 2.61, 2.62, 2.68, 2.71, 2.9, 2.95, 2.97, 3.15]}, "next_atom_beyond_those_A": 3.52, "Voronoi_volume_A3": 16.2, "from_the_nearest_Ir_site_A": 1.51, "Bader_charge_e": 0.15}, "Ir_atom_farthest_off_a_site": {"height_A": 1.18, "neighbours_A": {"Ir": [2.47, 2.55, 2.56, 2.58, 2.62, 2.78, 2.85, 3.04], "Ag": [2.71]}, "next_atom_beyond_those_A": 3.15, "Voronoi_volume_A3": 15.5, "from_the_nearest_Ir_site_A": 1.52}, "Ag_to_that_A": 2.71, "host_atoms_well_off_their_sites": 3, "over_the_lowest_form_eV": {"r²SCAN": 0.51}}, {"form": "D", "Ag": {"height_A": 0.88, "neighbours_A": {"Ir": [2.46, 2.46, 2.53, 2.61, 2.61, 2.62, 2.66, 2.73]}, "next_atom_beyond_those_A": 3.26, "Voronoi_volume_A3": 14.8, "from_the_nearest_Ir_site_A": 1.55, "Bader_charge_e": 0.11}, "host_atoms_well_off_their_sites": 1, "over_the_lowest_form_eV": {"r²SCAN": 0.73}}, {"form": "E", "Ag": {"height_A": 0.19, "neighbours_A": {"Ir": [2.6, 2.6, 2.67, 2.79, 2.79, 2.8, 2.82, 2.9, 2.91, 3.06]}, "next_atom_beyond_those_A": 3.36, "Voronoi_volume_A3": 17.0, "from_the_nearest_Ir_site_A": 1.09, "Bader_charge_e": 0.22}, "Ir_atom_farthest_off_a_site": {"height_A": 0.27, "neighbours_A": {"Ir": [2.36, 2.54, 2.54, 2.56, 2.56, 2.63, 2.93, 2.93, 3.0], "Ag": [2.67]}, "next_atom_beyond_those_A": 3.43, "Voronoi_volume_A3": 14.3, "from_the_nearest_Ir_site_A": 1.68}, "Ag_to_that_A": 2.67, "host_atoms_well_off_their_sites": 3, "over_the_lowest_form_eV": {"r²SCAN": 0.96}}, {"form": "F", "Ag": {"height_A": 1.81, "neighbours_A": {"Ir": [2.59, 2.62, 2.69, 2.72, 2.73, 2.75, 2.76, 2.79, 2.81, 2.83, 2.86]}, "next_atom_beyond_those_A": 3.5, "Voronoi_volume_A3": 15.2, "from_the_nearest_Ir_site_A": 0.05, "Bader_charge_e": 0.2}, "Ir_atom_farthest_off_a_site": {"height_A": 0.25, "neighbours_A": {"Ir": [2.42, 2.53, 2.53, 2.57, 2.58, 2.65, 2.65, 2.81, 2.9, 2.91]}, "next_atom_beyond_those_A": 3.45, "Voronoi_volume_A3": 14.2, "from_the_nearest_Ir_site_A": 1.67}, "Ag_to_that_A": 4.31, "host_atoms_well_off_their_sites": 3, "over_the_lowest_form_eV": {"r²SCAN": 1.21}}], "lowest_form_over_the_lowest_state_of_Ag_here_eV": {"r²SCAN": 1.6, "PBEsol": 1.66, "RPBE": 1.45}, "main_hops": [{"hop": 1, "between_forms": ["E", "D"], "atoms_that_move_A": [["Ir", 2.16], ["Ag", 1.39], ["Ir", 0.89]], "Ag_at_the_top": {"height_A": 0.23, "neighbours_A": {"Ir": [2.54, 2.56, 2.56, 2.64, 2.64, 2.69, 2.73, 2.89, 2.89, 2.91]}, "next_atom_beyond_those_A": 3.44, "Voronoi_volume_A3": 15.2, "Bader_charge_e": 0.14}, "top_over_its_two_ends_eV": {"r²SCAN": [0.46, 0.69]}, "top_over_the_lowest_form_eV": {"r²SCAN": 1.42}}, {"hop": 2, "between_forms": ["one that isn't listed", "one that isn't listed"], "atoms_that_move_A": [["Ir", 1.43], ["Ir", 1.33], ["Ir", 1.29], ["Ir", 1.23], ["Ir", 1.15]], "Ir_at_the_top": {"height_A": 1.63, "neighbours_A": {"Ir": [2.47, 2.48, 2.59, 2.59, 2.6, 2.73, 2.74]}, "next_atom_beyond_those_A": 3.06, "Voronoi_volume_A3": 15.9, "Bader_charge_e": -0.0}, "top_over_the_lowest_form_eV": {"r²SCAN": 1.45}}, {"hop": 3, "between_forms": ["F", "C"], "atoms_that_move_A": [["Ir", 2.2], ["Ir", 1.68], ["Ag", 1.48], ["Ir", 1.38], ["Ir", 1.3], ["Ir", 1.01]], "Ag_at_the_top": {"height_A": 1.88, "neighbours_A": {"Ir": [2.57, 2.63, 2.64, 2.69, 2.7, 2.72, 2.74, 2.75, 2.76, 2.81]}, "next_atom_beyond_those_A": 3.31, "Voronoi_volume_A3": 15.3, "Bader_charge_e": 0.17}, "top_over_its_two_ends_eV": {"r²SCAN": [0.25, 0.95]}, "top_over_the_lowest_form_eV": {"r²SCAN": 1.46}}], "lowest_route_along_[001]": {"hops_in_a_repeat": 8, "repeat_A": {"[001]": 3.84, "[1-30]": 0.0}, "highest_hop": 3, "migration_barrier_eV": {"r²SCAN": 1.46, "PBEsol": 1.34, "RPBE": 1.37}}, "lowest_route_along_[1-30]": {"hops_in_a_repeat": 12, "repeat_A": {"[001]": 0.0, "[1-30]": 6.08}, "highest_hop": 1, "migration_barrier_eV": {"r²SCAN": 1.42, "PBEsol": 1.36, "RPBE": 1.36}}}], "result": {"in the perfect crystal": {"carried_in_r²SCAN_by": "Ag in place of Ir, with one Ir vacancy", "activation_energy_eV": {"r²SCAN": 4.04, "PBEsol": 4.41, "RPBE": 3.78}}, "along [001]": {"carried_in_r²SCAN_by": "Ag as an interstitial, or on a site beside an interstitial Ir atom", "activation_energy_eV": {"r²SCAN": 3.06, "PBEsol": 3.0, "RPBE": 2.82}}, "along [1-30]": {"carried_in_r²SCAN_by": "Ag as an interstitial, or on a site beside an interstitial Ir atom", "activation_energy_eV": {"r²SCAN": 3.02, "PBEsol": 3.02, "RPBE": 2.81}}, "segregation_energy_eV_negative_if_bound": {"r²SCAN": -1.04, "PBEsol": -0.98, "RPBE": -1.0}, "easiest_top_over_the_lowest_state_in_the_perfect_crystal_eV": {"r²SCAN": 1.98, "PBEsol": 2.01, "RPBE": 1.81}, "easiest_direction_less_the_perfect_crystal_eV": {"r²SCAN": -1.02, "PBEsol": -1.41, "RPBE": -0.97}, "agreement": "The methods agree on the sign. In r²SCAN, PBEsol and RPBE the activation energy is lower along the boundary. They span 0.44 eV, or 31% of the largest.", "with_the_segregation_energy_counted": {"about": "That difference plus the segregation energy is the change in the activation energy of the flux of Ag, while it's dilute and in equilibrium with the perfect crystal. A strongly bound one soon fills its sites, and then gains less.", "easiest_direction_less_the_perfect_crystal_eV": {"r²SCAN": -2.05, "PBEsol": -2.4, "RPBE": -1.97}, "agreement": "The methods agree on the sign. In r²SCAN, PBEsol and RPBE that flux has a lower activation energy along the boundary. They span 0.43 eV, or 18% of the largest."}, "log10_rates": {"about": "The common logarithm of (kT/h) exp(−E/kT), per second, with that activation energy as E. The prefactor is assumed, and entropies and correlation are left out, so it may be off by a few powers of ten.", "at_100_C": {"easiest direction": {"r²SCAN": -27.9, "PBEsol": -27.6, "RPBE": -25.1, "spread": 2.8}, "perfect crystal": {"r²SCAN": -41.7, "PBEsol": -46.7, "RPBE": -38.2, "spread": 8.5}}, "at_400_C": {"easiest direction": {"r²SCAN": -9.5, "PBEsol": -9.3, "RPBE": -7.9, "spread": 1.6}, "perfect crystal": {"r²SCAN": -17.1, "PBEsol": -19.9, "RPBE": -15.2, "spread": 4.7}}}}, "structures": {"of": "Ag as an interstitial, or on a site beside an interstitial Ir atom, at the boundary, relaxed in r²SCAN", "cell_A": [[7.69, 6.0794, 0.0], [-7.69, 6.0794, 0.0], [0.0, 0.0, 27.5599]], "boundary_at_z_A": 13.78, "symbols": "Ir Ir Ir Ir Ir Ir Ir Ir Ir Ir Ir Ir Ir Ir Ir Ir Ir Ir Ir Ir Ir Ir Ir Ir Ir Ir Ir Ir Ir Ir Ir Ir Ir Ir Ir Ir Ir Ir Ir Ir Ir Ir Ir Ir Ir Ir Ir Ir Ir Ir Ir Ir Ir Ir Ir Ir Ir Ir Ir Ir Ir Ir Ir Ir Ir Ir Ir Ir Ir Ir Ir Ir Ir Ir Ir Ir Ir Ir Ir Ir Ir Ir Ir Ir Ir Ir Ir Ir Ir Ir Ir Ir Ir Ir Ir Ir Ir Ir Ir Ir Ir Ir Ir Ir Ir Ir Ir Ir Ir Ir Ir Ir Ir Ir Ir Ir Ir Ir Ir Ir Ir Ir Ir Ir Ir Ir Ir Ir Ir Ir Ir Ir Ir Ir Ir Ir Ir Ir Ir Ir Ir Ir Ir Ir Ir Ir Ir Ir Ir Ir Ir Ir Ir Ir Ir Ir Ir Ir Ir Ir Ir Ir Ir Ir Ir Ir Ir Ir Ir Ir Ir Ir Ir Ir Ir Ir Ag", "lowest_form_A": [[-0.96, 8.61, 0.59], [-2.88, 6.67, 1.09], [-0.96, 10.94, 1.81], [-0.96, 7.9, 25.75], [-2.88, 9.71, 26.47], [-0.96, 11.64, 26.97], [2.88, 2.53, 0.59], [0.96, 0.59, 1.09], [2.88, 4.87, 1.81], [2.88, 1.83, 25.75], [0.96, 3.63, 26.47], [2.88, 5.57, 26.97], [2.88, 8.61, 0.59], [0.96, 6.67, 1.09], [2.88, 10.94, 1.81], [2.88, 7.9, 25.75], [0.96, 9.71, 26.47], [2.88, 11.64, 26.97], [6.73, 8.61, 0.59], [4.81, 6.67, 1.09], [6.73, 10.94, 1.81], [6.73, 7.9, 25.75], [4.81, 9.71, 26.47], [6.73, 11.64, 26.97], [-2.88, 9.1, 2.3], [-0.96, 7.3, 2.9], [-2.88, 11.53, 3.52], [-0.96, 9.71, 4.16], [-2.89, 7.9, 4.73], [-0.96, 12.15, 5.34], [-2.88, 10.33, 5.95], [-0.97, 8.5, 6.55], [-2.9, 6.69, 7.14], [-0.95, 10.93, 7.77], [-2.88, 9.11, 8.37], [-0.98, 7.29, 8.95], [-2.87, 11.54, 9.54], [-0.97, 9.7, 10.17], [-2.94, 7.85, 10.84], [-0.98, 6.15, 11.31], [-2.82, 10.28, 11.92], [-0.97, 8.48, 12.64], [-2.78, 6.47, 13.18], [-2.83, 9.66, 14.38], [-0.98, 11.52, 14.94], [-2.87, 7.3, 15.58], [-0.95, 9.11, 16.13], [-2.89, 10.94, 16.75], [-0.96, 6.69, 17.35], [-2.86, 8.51, 18.01], [-0.96, 10.33, 18.56], [-2.87, 6.08, 19.18], [-0.96, 7.9, 19.8], [-2.89, 9.74, 20.41], [-0.96, 11.53, 20.97], [-2.88, 7.3, 21.61], [-0.96, 9.11, 22.22], [-2.88, 10.94, 22.82], [-0.96, 6.68, 23.4], [-2.88, 8.49, 24.03], [-0.96, 10.34, 24.66], [-2.88, 12.14, 25.26], [0.96, 3.02, 2.31], [2.88, 1.22, 2.9], [0.96, 5.44, 3.54], [2.88, 3.64, 4.17], [0.96, 1.82, 4.74], [2.9, 6.07, 5.34], [0.96, 4.25, 5.96], [2.87, 2.4, 6.58], [0.96, 0.61, 7.17], [2.89, 4.85, 7.75], [0.96, 3.05, 8.41], [2.87, 1.2, 9.02], [0.96, 5.44, 9.53], [2.93, 3.67, 10.14], [-0.42, 4.06, 12.63], [2.89, -0.05, 11.45], [2.33, 4.06, 12.63], [2.87, 1.8, 13.84], [0.96, 0.14, 13.25], [0.96, 3.56, 14.61], [2.88, 5.5, 14.88], [0.96, 1.18, 15.62], [2.94, 3.06, 16.19], [0.96, 4.87, 16.81], [2.89, 0.61, 17.37], [0.96, 2.44, 18.01], [2.88, 4.25, 18.59], [0.96, 0.0, 19.16], [2.89, 1.81, 19.79], [0.96, 3.66, 20.42], [2.88, 5.46, 21.0], [0.96, 1.21, 21.6], [2.88, 3.03, 22.22], [0.96, 4.86, 22.83], [2.88, 0.6, 23.38], [0.96, 2.41, 24.03], [2.89, 4.26, 24.66], [0.96, 6.06, 25.26], [0.96, 9.1, 2.3], [2.88, 7.3, 2.9], [0.96, 11.53, 3.52], [2.88, 9.71, 4.16], [0.96, 7.9, 4.74], [2.88, 12.15, 5.34], [0.96, 10.33, 5.95], [2.89, 8.5, 6.55], [0.96, 6.71, 7.16], [2.87, 10.93, 7.77], [0.96, 9.12, 8.37], [2.9, 7.28, 8.95], [0.96, 11.56, 9.59], [2.88, 9.7, 10.17], [0.96, 7.82, 10.79], [2.9, 6.15, 11.31], [0.96, 10.21, 11.86], [2.89, 8.48, 12.64], [0.96, 6.44, 13.12], [0.96, 9.64, 14.34], [2.9, 11.52, 14.94], [0.96, 7.29, 15.56], [2.87, 9.11, 16.13], [0.96, 10.91, 16.74], [2.87, 6.69, 17.35], [0.96, 8.5, 17.97], [2.88, 10.33, 18.56], [0.96, 6.08, 19.2], [2.88, 7.9, 19.8], [0.96, 9.73, 20.4], [2.88, 11.53, 20.97], [0.96, 7.3, 21.62], [2.88, 9.11, 22.22], [0.96, 10.94, 22.82], [2.88, 6.68, 23.4], [0.96, 8.49, 24.04], [2.88, 10.34, 24.66], [0.96, 12.14, 25.25], [4.81, 9.1, 2.3], [6.73, 7.3, 2.9], [4.8, 11.53, 3.52], [6.73, 9.71, 4.17], [4.81, 7.9, 4.73], [6.72, 12.15, 5.34], [4.8, 10.33, 5.94], [6.74, 8.48, 6.58], [4.82, 6.69, 7.14], [6.72, 10.93, 7.75], [4.8, 9.11, 8.37], [6.73, 7.28, 9.02], [4.79, 11.54, 9.54], [6.68, 9.76, 10.13], [4.85, 7.85, 10.84], [6.72, 6.03, 11.45], [4.73, 10.28, 11.92], [6.73, 7.89, 13.83], [4.7, 6.47, 13.18], [4.75, 9.66, 14.38], [6.73, 11.58, 14.89], [4.78, 7.3, 15.58], [6.66, 9.14, 16.19], [4.81, 10.94, 16.75], [6.72, 6.69, 17.37], [4.78, 8.51, 18.01], [6.72, 10.33, 18.59], [4.79, 6.08, 19.18], [6.72, 7.89, 19.79], [4.81, 9.74, 20.41], [6.73, 11.54, 21.0], [4.81, 7.3, 21.61], [6.73, 9.11, 22.22], [4.81, 10.94, 22.82], [6.73, 6.68, 23.38], [4.81, 8.49, 24.03], [6.73, 10.34, 24.66], [4.8, 12.14, 25.26], [0.96, 2.0, 11.18]], "top_of_the_easiest_route_A": [[-0.96, 8.61, 0.59], [-2.88, 6.67, 1.09], [-0.96, 10.94, 1.81], [-0.96, 7.9, 25.75], [-2.88, 9.71, 26.47], [-0.96, 11.64, 26.97], [2.88, 2.53, 0.59], [0.96, 0.59, 1.09], [2.88, 4.87, 1.81], [2.88, 1.83, 25.75], [0.96, 3.63, 26.47], [2.88, 5.57, 26.97], [2.88, 8.61, 0.59], [0.96, 6.67, 1.09], [2.88, 10.94, 1.81], [2.88, 7.9, 25.75], [0.96, 9.71, 26.47], [2.88, 11.64, 26.97], [6.73, 8.61, 0.59], [4.81, 6.67, 1.09], [6.73, 10.94, 1.81], [6.73, 7.9, 25.75], [4.81, 9.71, 26.47], [6.73, 11.64, 26.97], [-2.88, 9.11, 2.3], [-0.96, 7.31, 2.9], [-2.88, 11.54, 3.53], [-0.96, 9.73, 4.17], [-2.89, 7.92, 4.74], [-0.96, 12.17, 5.34], [-2.88, 10.35, 5.96], [-0.96, 8.51, 6.56], [-2.9, 6.73, 7.16], [-0.96, 10.97, 7.78], [-2.87, 9.15, 8.38], [-0.96, 7.32, 8.99], [-2.86, 11.6, 9.58], [-0.96, 9.76, 10.2], [-2.86, 7.91, 10.81], [-0.96, 6.11, 11.43], [-2.86, 10.35, 11.99], [-0.96, 8.5, 12.67], [-2.91, 6.65, 13.19], [-3.0, 9.46, 14.38], [-0.96, 10.92, 13.78], [-2.88, 7.2, 15.64], [-0.96, 9.1, 16.11], [-2.88, 10.88, 16.71], [-0.97, 6.63, 17.36], [-2.86, 8.46, 18.0], [-0.96, 10.3, 18.53], [-2.88, 6.04, 19.2], [-0.96, 7.86, 19.8], [-2.88, 9.7, 20.41], [-0.96, 11.5, 20.97], [-2.88, 7.27, 21.61], [-0.96, 9.09, 22.22], [-2.88, 10.92, 22.82], [-0.96, 6.66, 23.4], [-2.88, 8.48, 24.03], [-0.96, 10.33, 24.65], [-2.88, 12.13, 25.25], [0.96, 3.02, 2.31], [2.88, 1.23, 2.9], [0.96, 5.46, 3.53], [2.88, 3.65, 4.17], [0.96, 1.84, 4.74], [2.89, 6.1, 5.34], [0.97, 4.28, 5.96], [2.87, 2.45, 6.58], [0.96, 0.64, 7.16], [2.9, 4.88, 7.78], [0.94, 3.08, 8.39], [2.87, 1.26, 8.98], [0.95, 5.5, 9.55], [2.93, 3.69, 10.19], [0.9, 1.9, 10.89], [2.89, 0.11, 11.35], [1.26, 4.35, 12.0], [2.9, 2.46, 12.62], [1.23, 0.44, 13.21], [1.04, 3.52, 14.41], [2.86, 5.39, 14.95], [1.07, 1.13, 15.65], [2.89, 2.97, 16.19], [0.95, 4.79, 16.76], [2.91, 0.56, 17.39], [0.95, 2.38, 18.01], [2.89, 4.2, 18.58], [0.95, -0.04, 19.16], [2.89, 1.77, 19.79], [0.98, 3.63, 20.41], [2.89, 5.43, 20.99], [0.96, 1.19, 21.6], [2.89, 3.01, 22.22], [0.96, 4.84, 22.82], [2.88, 0.58, 23.39], [0.96, 2.39, 24.03], [2.88, 4.25, 24.66], [0.96, 6.05, 25.26], [0.96, 9.11, 2.3], [2.88, 7.31, 2.9], [0.96, 11.54, 3.53], [2.88, 9.73, 4.17], [0.96, 7.92, 4.74], [2.88, 12.18, 5.34], [0.96, 10.35, 5.96], [2.9, 8.53, 6.58], [0.98, 6.73, 7.16], [2.87, 10.96, 7.78], [0.94, 9.15, 8.38], [2.9, 7.34, 8.98], [0.94, 11.6, 9.58], [2.84, 9.76, 10.19], [0.93, 7.91, 10.81], [2.87, 6.19, 11.35], [0.94, 10.36, 11.99], [2.86, 8.54, 12.62], [0.98, 6.65, 13.19], [1.07, 9.46, 14.38], [2.9, 11.46, 14.95], [0.95, 7.2, 15.65], [2.87, 9.05, 16.19], [0.94, 10.88, 16.71], [2.85, 6.64, 17.39], [0.93, 8.46, 18.0], [2.87, 10.28, 18.58], [0.95, 6.03, 19.2], [2.87, 7.86, 19.79], [0.96, 9.7, 20.41], [2.88, 11.5, 20.99], [0.96, 7.27, 21.61], [2.88, 9.09, 22.22], [0.96, 10.92, 22.82], [2.88, 6.66, 23.39], [0.96, 8.48, 24.04], [2.88, 10.33, 24.66], [0.96, 12.13, 25.25], [4.81, 9.1, 2.31], [6.73, 7.31, 2.9], [4.8, 11.54, 3.53], [6.73, 9.73, 4.17], [4.81, 7.92, 4.74], [6.73, 12.18, 5.33], [4.8, 10.36, 5.96], [6.73, 8.52, 6.57], [4.81, 6.72, 7.16], [6.73, 10.98, 7.74], [4.82, 9.16, 8.39], [6.73, 7.32, 9.02], [4.81, 11.58, 9.56], [6.73, 9.77, 10.12], [4.86, 7.98, 10.89], [6.73, 6.16, 11.46], [4.49, 10.43, 12.0], [6.72, 9.75, 12.72], [4.53, 6.52, 13.21], [4.72, 9.6, 14.42], [6.72, 11.49, 14.83], [4.69, 7.21, 15.65], [6.72, 9.1, 16.21], [4.81, 10.87, 16.76], [6.73, 6.65, 17.32], [4.81, 8.46, 18.01], [6.73, 10.29, 18.59], [4.81, 6.04, 19.16], [6.73, 7.86, 19.8], [4.79, 9.71, 20.41], [6.73, 11.5, 21.0], [4.8, 7.27, 21.6], [6.73, 9.08, 22.21], [4.8, 10.92, 22.82], [6.73, 6.66, 23.38], [4.8, 8.47, 24.03], [6.73, 10.33, 24.65], [4.81, 12.13, 25.26], [-0.96, 1.48, 14.01]]}, "notes_on_the_results": {"doubts": ["For Ag as an interstitial, or on a site beside an interstitial Ir atom, at the boundary: its highest hop along [001] moves 6 atoms at once, by 9.1 Å in all, in a cell only 9.8 Å wide, so its barrier may depend on that width."]}, "run_times": ["search for forms and paths on the learned potential PET-MAD, 19 runs (107 to 177 atoms): 2 to 4,401 s each on 8 vCPUs (AMD EPYC, Intel Xeon).", "search for forms and paths on the learned potential PET-MAD, 2 runs (175 to 177 atoms): 7,105 to 9,142 s each on 16 vCPUs (AMD EPYC).", "force constants on the learned potential PET-MAD, from which DFT's optimiser starts, 20 runs (175 to 177 atoms): 48 to 263 s each on 8 vCPUs (AMD EPYC, Intel Xeon).", "r²SCAN relaxations of forms, paths and saddles in the DFT code, 27 runs (175 to 177 atoms): 22 to 227 s each on one H100.", "r²SCAN single point, with a search for lower electronic states, in the DFT code, 27 runs (107 to 177 atoms): 41 to 102 s each on one H100.", "PBEsol stresses of the perfect crystal, for its lattice, in the DFT code (1 atoms): 5 s on 16 vCPUs (AMD EPYC).", "PBEsol single point, with a search for lower electronic states, in the DFT code, 12 runs (175 to 177 atoms): 27 to 40 s each on one H100.", "RPBE stresses of the perfect crystal, for its lattice, in the DFT code (1 atoms): 5 s on 16 vCPUs (AMD EPYC).", "RPBE single point, with a search for lower electronic states, in the DFT code, 12 runs (175 to 177 atoms): 28 to 36 s each on one H100.", "r²SCAN single point, with a search for lower electronic states, in the DFT code, 2 runs (108 to 176 atoms): 49 to 62 s each on one H200.", "PBEsol single point, with a search for lower electronic states, in the DFT code (176 atoms): 26 s on one H200.", "RPBE single point, with a search for lower electronic states, in the DFT code (176 atoms): 26 s on one H200.", "r²SCAN relaxations of forms, paths and saddles in the DFT code, 5 runs (107 to 108 atoms): 437 to 1,102 s each on 8 vCPUs (AMD EPYC, AMD EPYC 9755, Intel Xeon).", "PBEsol single point, with a search for lower electronic states, in the DFT code, 4 runs (107 to 108 atoms): 218 to 290 s each on 8 vCPUs (AMD EPYC, AMD EPYC 9755).", "RPBE single point, with a search for lower electronic states, in the DFT code, 4 runs (107 to 108 atoms): 215 to 393 s each on 8 vCPUs (AMD EPYC, AMD EPYC 9755)."]}